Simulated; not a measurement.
{"formula": "Mg2IrPt9", "space_group": "P4/mmm", "property": "electric field gradients and quadrupole couplings", "method": {"name": "r²SCAN", "program": "dft", "known_error": "In our tests on 74 crystals, none a known magnet or with a U, 83 quadrupole couplings lay typically 10% from the measured ones, but small ones can be far off, and in four salts with nearly degenerate d orbitals Fe's Mössbauer splittings were mostly 1.6 to 3 times too large."}, "notes": ["Spin–orbit coupling is left out, which can move the gradients at and beside Ir and Pt. In our tests it moved some heavy elements' by next to nothing, and Bi's in Bi₂Se₃ by over half.", "The gradients are those of the magnetic state, whose order, uneven filling of the orbitals or slight distortion can give a site a gradient or an asymmetry that the structure's symmetry forbids.", "The remaining notes are on the crystal's structure and ground state.", "The magnetic orders were compared without spin–orbit coupling, which is strong on Ir, and can change which is lowest.", "r²SCAN can give a metal moments that are too large, or that the real one lacks, and can choose the wrong order."], "caution": "Some of these results are doubtful; see the notes after them.", "values": {"sites": null}, "structure": {"cell": {"a": 3.916, "c": 11.835}, "sites": [["Mg", "2g", 0, 0, 0.3358], ["Ir", "1a", 0, 0, 0], ["Pt", "1c", 0.5, 0.5, 0], ["Pt", "2e", 0, 0.5, 0.5], ["Pt", "2h", 0.5, 0.5, 0.334], ["Pt", "4i", 0, 0.5, 0.166]], "relaxed_in": "r²SCAN", "starting_structure": "a calculated one from the Alexandria database"}, "ground_state": {"method": "r²SCAN", "program": "dft", "energy_above_hull_meV_per_atom": 46, "magnetic_order": "ferromagnetic", "kind_of_order_is_decided_in_this_method": false}, "notes_on_the_results": {"notes": ["The gradients are for atoms at rest. Vzz is the tensor's principal value of largest size, in 10²¹ V/m², and η its asymmetry. C_Q is the size of eQVzz/h, for ¹⁹¹Ir, which has spin 3/2 and Q = +816 mb (Stone, IAEA, INDC(NDS)-0833, 2021). A site's number counts its element's sites in the structure's order. None is given as a value, since a gradient at Ir didn't settle.", "The gradient at Ir didn't settle, since its Vzz of about −0.94 changes by 0.41 on a coarser mesh of k-points.", "Vzz at other sites: Mg −0.05, Pt1 +0.73, Pt2 −11.4, Pt3 −9.93, Pt4 −3.42 (with η = 0.94, so of unsure sign). Vzz at Pt1 is unsure, since it changes much with the k-points.", "At another element's site that isn't called unsure, a coarser mesh of k-points may change the gradient by up to a quarter, or by 0.04 × 10²¹ V/m² where it is small.", "The remaining notes are on the crystal's structure and ground state.", "The magnetic order is undecided, since the lowest states are too close to rank with confidence."]}, "run_times": {"this_property": ["r²SCAN single point with electric field gradients, 2 runs (12 atoms, spin-polarised, 800 eV cutoff): 56 s (486 k-points) and 3.5 min (1,014 k-points) on 16 vCPUs."]}}